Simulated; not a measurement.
{"formula": "Ba3CrO5", "space_group": "I4/mcm", "property": "surface energy and band edges", "of": {"face": "(1 0 0)", "termination": "Ba, with 2 O at 1.34 Å beneath it as cut"}, "method": {"name": "r²SCAN+U (U = 1 eV on Cr) on a slab, with HSE06 for the band edges that are marked so", "program": "dft", "known_error": "Magnets with a gap are untested, and on ten faces of other crystals ionisation energies were on average 0.8 eV too low in r²SCAN and 0.4 eV off in HSE06, and up to 1.7 and 1.1 too low. No slab in those tests had a U."}, "notes": ["The slab was started in the crystal's magnetic order, and no other was tried at the face.", "The moments are sizes, for each element's outermost atoms, however deep those lie. Each is within a sphere whose radius is about 0.4 of its atom's shortest bond, so a change in that bond at the face changes the value by that alone.", "The cut isn't flat, but goes round some atoms.", "The cut breaks 32.8 Ba–O (2.67 to 3.03 Å) bonds per nm², for the two new faces together.", "In the slab's middle, the orbitals that have a U started from the crystal's own filling. Near its faces they went on from a thinner slab's, which had started from that too. The free atoms were slightly shaken. The outer ions' other fillings weren't searched, and one may lie lower.", "The slab is bare and stoichiometric. A learned potential (PET-OMat) chose its cut and starting positions, from which r²SCAN+U relaxed it, with its middle held. A reconstruction may have been missed.", "The remaining notes are on the crystal's structure and ground state.", "In our tests on oxides, the gap in r²SCAN with a U missed measured ones by 0.5 eV on average, and was about as often too wide as too narrow.", "r²SCAN+U can choose the wrong magnetic order, or give one to a crystal that really has none."], "caution": "Some of these results are doubtful; see the notes after them.", "values": {"surface_energy_J_per_m2": 0.74, "ionisation_energy_eV": 1.41, "electron_affinity_eV": -0.37, "ionisation_energy_hse06_eV": 2.35, "electron_affinity_hse06_eV": -0.86, "tensile_surface_stress_averaged_over_directions_N_per_m": 0.5, "outer_atoms_move_out_from_slab_middle_A": {"Ba": -0.35}, "moment_within_spheres_of_topmost_atoms_μB": {"Cr": 1.51}, "their_moment_within_spheres_in_the_crystal_μB": {"Cr": 1.49}}, "structure": {"cell": {"a": 7.285, "c": 11.723}, "sites": [["Ba", "4a", 0, 0, 0.25], ["Ba", "8h", 0.18, 0.68, 0], ["Cr", "4b", 0, 0.5, 0.25], ["O", "4c", 0, 0, 0], ["O", "16l", 0.1357, 0.6357, 0.3424]], "relaxed_in": "r²SCAN+U (U = 1 eV on Cr)", "starting_structure": "a calculated one from the Materials Project", "slab": {"atoms": 90, "thickness_A": 18.2, "surface_cell": {"a": 7.28, "b": 11.72, "gamma": 90.0}}}, "ground_state": {"method": "r²SCAN+U", "program": "dft", "energy_above_hull_meV_per_atom": 0, "magnetic_order": "antiferromagnetic"}, "notes_on_the_results": {"notes": ["The ionisation energy lies outside the usual range, so it may be wrong.", "The slab's lowest empty level lies 0.8 eV below the crystal's conduction band. It isn't counted as a state of the face, since it is bound by under 0.7 eV, if at all, and so probably spreads into the vacuum.", "In HSE06 the crystal and the slab may have their open shells in different states, so its band edges are less sure.", "The surface stress isn't converged with thickness: a thinner slab gives 0.7 N/m."]}, "run_times": {"this_property": ["The learned potential PET-OMat, first guess at the structure, which DFT may not use (18 atoms): 8 s on 4 vCPUs (AMD EPYC).", "The learned potential PET-OMat, screening and relaxations of candidate slabs, 3 runs (at most 96 atoms): from 90 s (1 face) to 8.5 min (12 faces) on 16 vCPUs (AMD EPYC), summing to 12 min.", "r²SCAN+U relaxation in a fixed cell, 10 runs (spin-polarised): from 28 s (18 atoms, 42 k-points, 5 steps) to 6.3 min (108 atoms, 6 k-points, cell with vacuum, 8 steps) on 16 vCPUs (AMD EPYC), summing to 27 min.", "r²SCAN+U single point, 11 runs (spin-polarised): from 15 s (18 atoms, 42 k-points) to 3.3 min (90 atoms, 12 k-points, cell with vacuum) on 16 vCPUs (AMD EPYC), summing to 15 min.", "r²SCAN+U single point, 2 runs (18 atoms, spin-polarised): 44 s (42 k-points) and 1.9 min (120 k-points) on 4 vCPUs (AMD EPYC).", "r²SCAN+U single point with band energies, 3 runs (bands at 17 k-points, spin-polarised, cell with vacuum): from 5.0 min (90 atoms, 6 k-points) to 8.5 min (108 atoms, 6 k-points) on 16 vCPUs (AMD EPYC), summing to 21 min.", "r²SCAN+U single point with band energies (18 atoms, 3×3×3 k-mesh, bands at 1 k-point, spin-polarised): 29 s on 4 vCPUs (AMD EPYC).", "HSE06 single point with band energies (18 atoms, 3×3×3 k-mesh, bands at 2 k-points, spin-polarised): 46 s on 16 vCPUs (AMD EPYC).", "HSE06 single point, 2 runs (spin-polarised, cell with vacuum): 25 min (72 atoms, 2 k-points) and 1.8 h (54 atoms, 6 k-points) on 32 vCPUs (AMD EPYC).", "HSE06 single point, unfinished (54 atoms, 4 k-points, spin-polarised, cell with vacuum): 13 h on 16 vCPUs (AMD EPYC).", "Together these used 292 vCPU-hours.", "These runs were for 3 cuts of its faces together."]}}